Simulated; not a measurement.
{"formula": "AgPtInO4", "space_group": "Imma", "property": "band gap under pressure", "method": {"name": "r²SCAN, from cells of slightly less and more volume with the shape and atoms relaxed, at 0 K", "program": "dft", "known_error": "In our tests of r²SCAN on nine mostly stiff crystals without moments, the gap's dE/d ln V was on average 1.0 eV from the measured one and its dE/dP 7 meV per GPa, though a soft crystal's error per GPa can be many times that."}, "notes": ["The slopes leave out spin–orbit coupling, which can change them.", "The remaining notes are on the crystal's structure and ground state.", "r²SCAN puts Cu's and Ag's filled d levels too high, so such a compound's gap is typically 0.8 to 1.5 eV too narrow, and can close."], "caution": "Some of these results are doubtful; see the notes after them.", "values": {"gap_slope_with_pressure_meV_per_GPa": 5.8, "gap_slope_with_log_volume_eV": -0.79, "least_direct_gap_slope_with_log_volume_eV": -1.07, "hydrostatic_bulk_modulus_GPa": 137}, "structure": {"cell": {"a": 6.289, "b": 6.556, "c": 9.162}, "sites": [["Ag", "4e", 0, 0.25, 0.6328], ["Pt", "4c", 0.25, 0.25, 0.25], ["In", "4a", 0, 0, 0], ["O", "8h", 0, 0.0522, 0.24], ["O", "8i", 0.2231, 0.25, 0.0285]], "relaxed_in": "r²SCAN", "starting_structure": "a calculated one from the Alexandria database"}, "ground_state": {"method": "r²SCAN", "program": "dft", "energy_above_hull_meV_per_atom": 103, "band_gap_eV": 0.87, "band_gap_with_spin_orbit_eV": 0.95, "magnetic_order": "none"}, "notes_on_the_results": {"notes": ["With 2% less and more volume (steps of 0.02 in ln V), and the shape and atoms relaxed, the pressure changes by +2.87 and −2.61 GPa, which is a bulk modulus of 137 GPa. Each 1% of volume changes a by 0.34%, b by 0.24% and c by 0.42%.", "The r²SCAN gap changes by +18 meV when squeezed and by −14 meV when stretched, so dE/d ln V is −0.79 eV and dE/dP is 5.8 meV per GPa.", "The least direct gap changes by +23 meV when squeezed and by −20 meV when stretched, so its dE/d ln V is −1.07 eV and its dE/dP is 7.8 meV per GPa.", "A slope of under 1 eV in the volume is within the method's error, so even its sign is unsure."]}, "run_times": {"this_property": ["r²SCAN relaxation in a fixed cell, 8 runs (14 atoms, 192 k-points): from 6 s (2 steps) to 10 s (3 steps) on 16 vCPUs (AMD EPYC), summing to 70 s.", "r²SCAN single point with band energies, 3 runs (14 atoms, 5×5×5 k-mesh, bands at 58 k-points): 15 to 17 s each on 4 vCPUs (AMD EPYC), summing to 48 s.", "Together these used 22 vCPU-minutes."]}}